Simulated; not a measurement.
{"material": "amorphous Si₇₆P₂₄ oxide", "family": "silicate glasses and oxynitrides", "design": {"base": "Si", "second": "P", "second_percent": 24, "third": null, "third_percent": 0, "fourth": null, "fourth_percent": 0, "nitrogen": 0}, "nominal_atomic_percent": {"O": 67.95, "P": 7.69, "Si": 24.36}, "method": "The learned potential PET-MAD-S 1.6 cooled 6 melts of about 102 atoms (starting temperature 4200 to 4500 K) at 92 to 99 K/ps, with its pressure corrected to DFT's, to 45% of their starting temperature, and then to 300 K in a few ps. r²SCAN+rVV10 then relaxed each glass's atoms and volume at 0 K. Springs kept the hot anions from pairing. So fast a quench leaves more disorder than a real glass has, and the composition may really crystallise or unmix. VASP then calculated the cells in r²SCAN+rVV10 at one k-point, without spin. A cell counts as relaxed if no force is over 0.15 eV/Å. A learned potential proposes how the ions follow a strain or a field, and directions in which it slides are pinned. That can leave one cell's modulus a fifth too high. The moduli are Voigt's averages, an upper bound. Neighbours are counted within 1.32 times the cation's usual distance to its three nearest anions, and their means are over the cations. The mean bond length averages each kind of bond's median. The formation energy is from the elements' crystals and molecules, whose runs had their own cutoff and k-meshes, with no correction. The electrons' responses are plain r²SCAN's. The spectrum is of independent electrons on a finer mesh, with the empty bands raised by HSE06's shift. Tauc's line is fitted where α is 30,000 to 200,000 per cm, and no gap is given where it ends well below the cells' lowest transitions. The index is at 633 nm, from ε∞ in a finite field, with that spectrum's dispersion.", "check_against_measurements": {"summary": "Against measurements on dense films and bulk glasses of oxides and oxynitrides, this method's mean error, and its root-mean-square error in a change, were: density 1% low and 5% (45 cases); Young's modulus 18% low and 21% (29 cases); index 1% high and 3% (34 cases); dielectric constant κ 3% low and 37% (76 cases); Tauc gap 13% low and 23% (31 cases, and 1 with no value). Over amorphous materials of all sorts, they were 1% high and 2% for 50 bond lengths, and 1% high and 13% for 53 coordination numbers. No formation energy or thermal conductivity was compared.", "properties": {"density": {"bar": "met", "least_change_taken_as_resolved": "12%"}, "Young's modulus": {"bar": "missed, with an error in a change of 21% (23% among films), against a bar of 11% and 64% for predicting no change", "least_change_taken_as_resolved": "26%"}, "refractive index": {"bar": "missed, with an error in a change of 4.1% among films, against a bar of 3.5% and 19% for predicting no change", "least_change_taken_as_resolved": "7%"}, "dielectric constant κ": {"bar": "missed, with an error in a change of 37% (45% among films), against a bar of 15% and 90% for predicting no change", "least_change_taken_as_resolved": "57%"}, "Tauc gap": {"bar": "missed, with an error in a change of 23%, against a bar of 9% and 39% for predicting no change", "least_change_taken_as_resolved": "26%"}, "mean bond length": {"bar": "missed, with an error in a change of 2.7% among films, against a bar of 2% and 22% for predicting no change", "least_change_taken_as_resolved": "4%"}, "mean coordination number": {"bar": "missed, with an error in a change of 13% (15% among films), against a bar of 10% and 69% for predicting no change", "least_change_taken_as_resolved": "17%"}}}, "density_g_per_cm3": {"mean": 2.35, "standard_error": 0.044, "cells": 6}, "youngs_modulus_gpa": {"mean": 65.097, "standard_error": 2.409, "cells": 6}, "refractive_index": {"mean": 1.485, "standard_error": 0.014, "cells": 4}, "static_dielectric_constant": {"mean": 4.17, "standard_error": 0.119, "cells": 4}, "tauc_gap_ev": {"mean": 8.03, "standard_error": 0.07, "cells": 4}, "mean_coordination": {"mean": 4.036, "standard_error": 0.005, "cells": 6}, "mean_bond_length_angstrom": {"mean": 1.603, "standard_error": 0.001, "cells": 6}, "formation_energy_ev_per_atom": {"mean": -2.784, "standard_error": 0.003, "cells": 6}, "reuss_lower_bound_on_youngs_modulus_gpa": 59.602, "neighbours": {"O": {"P": {"number": 0.459, "median_distance_angstrom": 1.558}, "Si": {"number": 1.443, "median_distance_angstrom": 1.617}}, "P": {"O": {"number": 4.0, "median_distance_angstrom": 1.558}}, "Si": {"O": {"number": 4.047, "median_distance_angstrom": 1.617}}}, "spectrum": {"note": "Near and below the gap it includes the defect states that so fast a quench leaves.", "photon_energy_ev": [7.0, 7.5, 8.0, 8.5, 9.0, 9.5, 10.0, 10.5, 11.0], "epsilon_2": [0.011, 0.028, 0.056, 0.087, 0.2, 0.418, 0.786, 1.236, 1.66]}, "notes_on_the_results": {"remarks": ["HSE06's highest filled and lowest empty levels at Γ, which may be a defect's, lie 6.55, 6.36, 6.47, 6.45 eV apart in the cells. It puts the six levels on each side of the gap 1.15 eV further apart, on average, than r²SCAN does.", "Tauc's line is fitted to the cells' mean r²SCAN spectrum of independent electrons, raised by that much, where α is 30,000 to 200,000 cm⁻¹. α first reaches 10,000 cm⁻¹ at 7.80 eV and 100,000 cm⁻¹ at 9.45 eV.", "The cells' own indices are 1.462, 1.464, 1.490, 1.522, and those cells' mean density is 2.337 g/cm³."]}, "run_times": ["melt and quench on the learned potential PET-MAD-S 1.6, 4 runs (100 to 103 atoms): 3,250 to 6,116 s each on 4 vCPUs (AMD EPYC, Intel Xeon).", "r²SCAN+rVV10 relaxation in VASP, 6 runs (100 to 103 atoms): 242 to 366 s each on 16 vCPUs (AMD EPYC, Intel Xeon).", "r²SCAN response to a field in VASP, 4 runs (100 to 103 atoms): 932 to 1,949 s each on 16 vCPUs (AMD EPYC).", "r²SCAN response to a field in VASP (again, by damped steps, as the Born charges had missed their sum rule), 3 runs (100 to 103 atoms): 948 to 2,890 s each on 16 vCPUs (AMD EPYC, Intel Xeon).", "r²SCAN+rVV10 force constants in VASP, 4 runs (100 to 103 atoms): 463 to 660 s each on 16 vCPUs (AMD EPYC).", "r²SCAN+rVV10 elastic constants in VASP, 6 runs (100 to 103 atoms): 590 to 1,178 s each on 16 vCPUs (AMD EPYC, Intel Xeon).", "HSE06 levels in VASP, 4 runs (100 to 103 atoms): 118 to 162 s each on 16 vCPUs (AMD EPYC, Intel Xeon).", "r²SCAN optical spectrum in VASP, 4 runs (100 to 103 atoms): 437 to 870 s each on 16 vCPUs (AMD EPYC, Intel Xeon).", "melt and quench on the learned potential PET-MAD-S 1.6 (with VASP's single points, to correct its pressure), 2 runs (103 atoms): 4,843 to 6,406 s each on 4 vCPUs (AMD EPYC)."]}